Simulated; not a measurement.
{"formula": "YW4O12", "space_group": "Fmmm", "property": "relaxed structure and formation energy", "method": {"name": "r²SCAN+U (U = 3 eV on W)", "program": "dft", "known_error": "On oxides and halides with a U in our tests, it missed measured formation enthalpies by 0.03 eV per atom and volumes by 1% on average. Its competing phases and elements may have used any of our builds. Put on one zero, their energies agreed within 0.13 meV per atom in nine of ten, but about one magnetic run in fifty ended in another state."}, "notes": ["A learned potential took the relaxation's first steps, and DFT finished it. No distortion of lower symmetry was looked for, except any that an order of spins or orbitals brings, so the crystal may be unstable against one.", "The values with spin–orbit coupling rest on a further run, with no atom moved and the spins started along c. All the others leave it out.", "The hull is built from a list of measured and predicted phases of these elements, in the same method. Most of those were relaxed by a learned potential and then loosely by DFT, which in a few left the potential's cell as it was.", "The energies of the metals with a U, and of O₂, F₂ and Cl₂, each have a shift that is fitted to measured formation enthalpies.", "The states at the Fermi level are averaged over about 0.1 eV.", "A label such as W1 counts that element's sites, in the structure's order.", "The formation energy is relative to hcp Y (ferromagnetic in r²SCAN, unlike the real metal; the moments lower that metal by about 40 meV per Y atom), W's fitted energy and O₂'s fitted energy.", "Our list of phases has no other structure of this formula, so none was compared.", "The formation energy isn't corrected for spin–orbit coupling.", "The magnetic orders were compared without spin–orbit coupling, which is strong on W, and can change which is lowest.", "r²SCAN+U can choose the wrong magnetic order, or give one to a crystal that really has none.", "A U can give moments to a compound with one d electron that really has none, as it does the metal SrVO₃, and VO₂, whose ions really pair.", "With a U, an order of the d orbitals can distort a crystal far more than it really does."], "caution": "Some of these results are doubtful; see the notes after them.", "structure": {"cell": {"a": 7.446, "b": 10.74, "c": 11.007}, "sites": [["Y", "4a", 0, 0, 0], ["W", "8d", 0.25, 0, 0.25], ["W", "8e", 0.25, 0.25, 0], ["O", "8h", 0, 0.2889, 0], ["O", "8i", 0, 0, 0.2859], ["O", "32p", 0.1993, 0.1241, 0.1194]], "relaxed_in": "r²SCAN+U (U = 3 eV on W)", "before_relaxation": {"source": "a calculated one from the Alexandria database", "space_group": "I4/mmm", "cell": {"a": 7.842, "c": 7.551}, "sites": [["Y", "2a", 0, 0, 0], ["W", "8f", 0.25, 0.25, 0.25], ["O", "8h", 0.2916, 0.2916, 0], ["O", "16n", 0, 0.2413, 0.1954]]}}, "values": {"formation_energy_eV_per_atom": -2.409, "energy_above_hull_meV_per_atom": 45, "band_gap_eV": 0.0, "states_at_fermi_level_per_eV_per_atom": 0.11, "unenhanced_sommerfeld_coefficient_mJ_per_K2_per_mol_of_atoms": 0.25, "density_g_per_cm3": 7.67, "volume_Å3_per_atom": 12.94, "magnetic_order": "antiferromagnetic", "kind_of_order_is_decided_in_this_method": true, "net_moment_μB_per_formula_unit": 0.0, "band_gap_with_spin_orbit_eV": 0.0, "states_at_fermi_level_with_spin_orbit_per_eV_per_atom": 0.1, "dimensions_of_bonding": 3, "is_polar": false, "nearest_neighbours_Å": {"W–O": 1.9, "Y–O": 2.39}, "neighbours": {"Y": "8 O at 2.39 Å [YO₈ cube; 4 more O at 3.10 to 3.15 Å]", "W1": "6 O (2 at 1.90 and 4 at 2.00 Å) [WO₆ octahedron, angles 84 to 96°]", "W2": "6 O (2 at 1.91 and 4 at 1.92 Å) [WO₆ octahedron, angles 86 to 94°]", "O1": "2 W at 1.91 Å (155° apart)", "O2": "2 W at 1.90 Å (156° apart)", "O3": "2 W at 1.92 and 2.00 Å (158° apart) and 1 Y at 2.39 Å"}, "shortest_distances_of_other_pairs_Å": {"Y–W": 3.27, "W–W": 3.72}, "lowest_mixture_of_other_formulas": [{"formula": "W17O47", "space_group": "P2/m", "share_of_atoms": 0.579, "formation_energy_eV_per_atom": -2.182, "structure_is_from": "the Materials Project"}, {"formula": "Y2WO6", "space_group": "P2/c", "share_of_atoms": 0.265, "formation_energy_eV_per_atom": -3.321, "structure_is_from": "the Materials Project"}, {"formula": "WO2", "space_group": "P4_2/mnm", "share_of_atoms": 0.156, "formation_energy_eV_per_atom": -1.988, "structure_is_from": "the Materials Project"}], "energy_above_that_mixture_meV_per_atom": 45}, "notes_on_the_results": {"notes": ["The crystal's relaxation began in space group I4/mmm with 17 atoms in the primitive cell, and didn't keep that symmetry.", "Through its 8 O, Y shares edges with 8 W. Through its 6 O, each W shares edges with 2 Y, and corners with 6 W (W–O–W 155 to 158°).", "Occupations of the d shells' natural orbitals, out of 1 for each spin, with U = 3 eV on W: W1, majority 0.88, 0.44, 0.43, 0.36, 0.33 and minority 0.35, 0.32, 0.25, 0.22, 0.20; W2, 0.41, 0.37 × 2, 0.36, 0.30 in both spins.", "The electrons with a U may settle in several states, and this is the lowest that a search found in this cell. The orbitals with a U have less symmetry than the starting structure, and the atoms were free to follow.", "The crystal comes out as a metal with its U, which suits insulators: a U favours moments, and an order of charges or orbitals that would open a gap can be missed."]}, "run_times": {"relaxation_and_ground_state": ["The learned potential PET-MAD, first guess at the structure, which DFT may not use (17 atoms): 13 s on 4 vCPUs (Intel Xeon).", "r²SCAN+U single point, 17 runs: from 8 s (17 atoms, 5×5×5 k-mesh, light settings) to 23 s (34 atoms, 16 k-points, spin-polarised, light settings) on 4 vCPUs, summing to 4.1 min.", "r²SCAN+U single point, 21 runs (spin-polarised): from 8 s (17 atoms, 5×5×5 k-mesh, light settings) to 2.0 min (17 atoms, 8×8×8 k-mesh) on 16 vCPUs, summing to 8.7 min.", "r²SCAN+U search for the lowest filling of the orbitals, 3 runs (spin-polarised, light settings): from 39 s (34 atoms, 8 k-points) to 7.6 min (17 atoms, 16 k-points) on 4 vCPUs, summing to 11 min.", "r²SCAN+U relaxation, 6 runs: from 13 s (17 atoms, 192 k-points, 6 steps) to 2.4 min (34 atoms, 96 k-points, spin-polarised, 8 steps) on 16 vCPUs (AMD EPYC), summing to 5.3 min.", "r²SCAN+U single point, 4 runs (34 atoms, 48 k-points, spin-polarised, light settings): 24 to 48 s each on 16 vCPUs (AMD EPYC), summing to 2.3 min.", "r²SCAN+U single point with band energies (34 atoms, 200 k-points, bands at 88 k-points, spin-polarised): 72 s on 16 vCPUs (AMD EPYC).", "r²SCAN+U single point with density of states (34 atoms, 54 k-points, 432-point k-mesh for the density of states, spin-polarised): 2.7 min on 16 vCPUs (Intel Xeon).", "r²SCAN+U+SOC single point with density of states (34 atoms, 54 k-points, 432-point k-mesh for the density of states): 2.4 min on 16 vCPUs (AMD EPYC).", "Together these used 7.0 vCPU-hours."]}}